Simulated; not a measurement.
{"formula": "K3Mg2CoF9", "space_group": "P-3m1", "property": "orbital make-up of the electronic states", "method": {"name": "r²SCAN+U (U = 2.3 eV on Co), with Löwdin's projections of the states", "program": "our DFT code", "known_error": "In our tests on eleven compounds of Cr to Ni, VASP's U, which acts on other orbitals than our DFT code's, gave the d states 1 to 9 points more of the valence edge, in one made the lowest empty state another band's, and moved the d states' centre up by up to 0.4 eV and the anion's p down by up to 0.6 in the five where those were compared, while another choice of orbitals often changes a share by 10 to 60% of itself."}, "notes": ["Our DFT code projects the states on free atoms' orbitals, made orthogonal by Löwdin's method, and our own script averages over energy, so counts and shares are approximate.", "A shell's centre is the mean energy of the middle 80% of its filled states, over all its element's atoms, and its marks are the means around their 10% and 90% points. Its count includes its share of the bonds, so a formally empty shell has one too.", "What a shell has below the lowest energy that is counted, as in the 2s bands of N, O and F, is left out, so its count can be short.", "Energies are from the valence-band top, and states are counted down to −12 eV, or −17 for K 3p. A shell may have gaps between its marks, so its centre is a mean and needn't be a level. Weight in a distant band can pull a mark far out, and the centre too.", "The U lowers the filled states of the shell that it acts on and raises the empty ones, so these figures depend on its size.", "The shares of the highest filled and the lowest empty state are means over any states that are degenerate with them. Those within 0.3 eV can differ, since a flatter band nearby can outweigh that state.", "The rest of the states lies in shells that aren't named, such as most elements' outer s, or in no orbital, as between the atoms. Most metals' empty p shells aren't projected on, so their neighbours' counts and shares take in part of that weight.", "The remaining notes are on the crystal's structure and ground state.", "In our tests on five chlorides and bromides, the gap in r²SCAN with a U was up to 1.5 eV too narrow. We have tested no fluoride, whose gap may be several eV too narrow.", "r²SCAN+U can choose the wrong magnetic order, or give one to a crystal that really has none."], "caution": "The crystal's structure or ground state is in some doubt; see the notes after the results.", "values": {"filled_shells": {"K 3p": {"electrons_per_atom": 6.0, "centre_eV": -11.6, "lower_mark_eV": -11.7, "upper_mark_eV": -11.5}, "Co 3d": {"electrons_per_atom": 7.1, "centre_eV": -2.12, "lower_mark_eV": -5.2, "upper_mark_eV": -0.1}, "F 2p": {"electrons_per_atom": 5.8, "centre_eV": -3.57, "lower_mark_eV": -5.1, "upper_mark_eV": -2.5}}, "shares_within_0.3_eV_of_the_valence_band_top_percent": {"Co 3d": 86, "F 2p": 13}, "shares_within_0.3_eV_of_the_conduction_band_bottom_percent": {"Co 3d": 96, "F 2p": 3, "the rest": 1}, "shares_of_the_highest_filled_state_percent": {"Co 3d": 84, "F 2p": 16}, "shares_of_the_lowest_empty_state_percent": {"Co 3d": 96, "F 2p": 3, "the rest": 1}, "other_spins_edge_below_the_valence_band_top_eV": 0.96, "other_spins_edge_above_the_conduction_band_bottom_eV": 1.56, "top_and_bottom_have_opposite_spins": false}, "structure": {"cell": {"a": 5.67, "c": 6.943}, "sites": [["K", "1a", 0, 0, 0], ["K", "2d", "1/3", "2/3", 0.3366], ["Mg", "2d", "1/3", "2/3", 0.8376], ["Co", "1b", 0, 0, 0.5], ["F", "3e", 0.5, 0, 0], ["F", "6i", 0.1695, 0.8305, 0.6699]], "relaxed_in": "r²SCAN+U (U = 2.3 eV on Co)", "starting_structure": "a calculated one from the Alexandria database"}, "ground_state": {"method": "r²SCAN+U", "program": "our DFT code", "energy_above_hull_meV_per_atom": 1, "magnetic_order": "ferromagnetic", "kind_of_order_is_decided_in_this_method": false}, "notes_on_the_results": {"notes": ["The highest energy at which K 3p holds most of the states is −11.46 eV, and the next band begins 5.15 eV above that.", "The remaining notes are on the crystal's structure and ground state.", "The magnetic order is undecided, since the lowest states are too close to rank with confidence.", "The electrons with a U may settle in several states, and this is the lowest that a search found in this cell."]}, "run_times": {"this_property": ["Our DFT code, r²SCAN+U single point with density of states (15 atoms, 100 k-points, 968-point k-mesh for the density of states, spin-polarised): 36 s on 16 vCPUs (Intel Xeon)."]}}